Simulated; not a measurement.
{"formula": "Sc4NiCu2Al", "space_group": "R-3m", "property": "relaxed structure and formation energy", "method": {"name": "r²SCAN", "program": "dft", "known_error": "On alloys and other crystals with few anions or none in our tests, it missed measured formation enthalpies by 0.05 eV per atom and volumes by 1.5% on average. Its competing phases and elements may have used any of our builds. Put on one zero, their energies agreed within 0.13 meV per atom in nine of ten, but about one magnetic run in fifty ended in another state."}, "notes": ["A learned potential took the relaxation's first steps, and DFT finished it. No distortion of lower symmetry was looked for, except any that an order of spins or orbitals brings, so the crystal may be unstable against one.", "The hull is built from a list of measured and predicted phases of these elements, in the same method. Most of those were relaxed by a learned potential and then loosely by DFT, which in a few left the potential's cell as it was.", "In our tests the cohesive energies of 22 transition metals missed by 0.4 eV per atom on average, and a compound carries its elements' errors in proportion.", "The states at the Fermi level are averaged over about 0.1 eV.", "A label such as Sc1 counts that element's sites, in the structure's order.", "The formation energy is relative to hcp Sc (ferromagnetic in r²SCAN, unlike the real metal; the moments lower that metal by about 40 meV per Sc atom), ferromagnetic fcc Ni, fcc Cu and fcc Al.", "Our list of phases has no other structure of this formula, so none was compared."], "values": {"formation_energy_eV_per_atom": -0.372, "energy_above_hull_meV_per_atom": 22, "cohesive_energy_eV_per_atom": 4.39, "band_gap_eV": 0.0, "states_at_fermi_level_per_eV_per_atom": 0.72, "unenhanced_sommerfeld_coefficient_mJ_per_K2_per_mol_of_atoms": 1.69, "density_g_per_cm3": 4.73, "volume_Å3_per_atom": 17.23, "magnetic_order": "none", "dimensions_of_bonding": 3, "is_polar": false, "nearest_neighbours_Å": {"Sc–Ni": 2.64, "Sc–Cu": 2.72, "Sc–Al": 2.88}, "neighbours": {"Sc1": "1 Ni at 2.64 Å, 4 Cu (3 at 2.72 and 1 at 2.79 Å), 3 Al at 2.88 Å and 6 Sc (3 at 3.23 and 3 at 3.47 Å)", "Sc2": "3 Ni at 2.78 Å, 4 Cu (1 at 2.88 and 3 at 2.95 Å), 1 Al at 2.94 Å and 6 Sc (3 at 3.11 and 3 at 3.23 Å)", "Ni": "8 Sc (2 at 2.64 and 6 at 2.78 Å) [cube]", "Cu": "8 Sc at 2.72 to 2.95 Å and 3 Al at 3.15 Å", "Al": "8 Sc (6 at 2.88 and 2 at 2.94 Å) and 6 Cu at 3.15 Å"}, "shortest_distances_of_other_pairs_Å": {"Ni–Cu": 3.37}, "lowest_mixture_of_other_formulas": [{"formula": "ScCu", "space_group": "Pm-3m", "share_of_atoms": 0.5, "formation_energy_eV_per_atom": -0.27, "structure_is_from": "the Materials Project"}, {"formula": "Sc2Ni2Al", "space_group": "Immm", "share_of_atoms": 0.179, "formation_energy_eV_per_atom": -0.59, "structure_is_by_analogy": true}, {"formula": "Sc11Ni4Al9", "space_group": "Cmmm", "share_of_atoms": 0.171, "formation_energy_eV_per_atom": -0.569, "structure_is_from": "Alexandria"}, {"formula": "Sc4NiAl", "space_group": "F-43m", "share_of_atoms": 0.15, "formation_energy_eV_per_atom": -0.375, "structure_is_from": "Alexandria"}], "energy_above_that_mixture_meV_per_atom": 22}, "structure": {"cell": {"a": 4.608, "c": 22.49}, "sites": [["Sc", "6c", 0, 0, 0.1172], ["Sc", "6c", 0, 0, 0.3692], ["Ni", "3a", 0, 0, 0], ["Cu", "6c", 0, 0, 0.2413], ["Al", "3b", 0, 0, 0.5]], "relaxed_in": "r²SCAN", "before_relaxation": {"source": "a calculated one from the Alexandria database", "space_group": "R-3m", "cell": {"a": 4.632, "c": 22.637}, "sites": [["Sc", "6c", 0, 0, 0.1176], ["Sc", "6c", 0, 0, 0.3696], ["Ni", "3a", 0, 0, 0], ["Cu", "6c", 0, 0, 0.2413], ["Al", "3b", 0, 0, 0.5]]}}, "notes_on_the_results": {"notes": ["No lower state came from starting with parallel or opposed spins."]}, "run_times": {"relaxation_and_ground_state": ["The learned potential PET-OMat, first guess at the structure, which DFT may not use (8 atoms): 8 s on 4 vCPUs (AMD EPYC).", "r²SCAN single point, 16 runs: from 7 s (8 atoms, 256 k-points, light settings) to 31 s (16 atoms, 128 k-points, spin-polarised, light settings) on 4 vCPUs (AMD EPYC), summing to 4.5 min.", "r²SCAN relaxation (8 atoms, 256 k-points, 5 steps): 23 s on 4 vCPUs (AMD EPYC).", "r²SCAN single point with band energies (8 atoms, 392 k-points, bands at 154 k-points): 23 s on 4 vCPUs (AMD EPYC).", "Together these used 21 vCPU-minutes."]}}